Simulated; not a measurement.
{"formula": "CaAg2As2", "space_group": "I4/mmm", "property": "electric field gradients and quadrupole couplings", "method": {"name": "r²SCAN", "program": "dft", "known_error": "In our tests on 74 crystals, 83 quadrupole couplings of various elements lay typically 10% from the measured ones, and within 25% four times in five, though small ones can be far off."}, "notes": ["The gradients are for atoms at rest. Vzz is the tensor's principal value of largest size. A coupling is the size of eQVzz/h, for the isotope's tabulated quadrupole moment Q (Stone, IAEA, INDC(NDS)-0833, 2021)."], "caution": "Some of these results are doubtful; see the notes after them.", "structure": {"cell": {"a": 4.213, "c": 11.916}, "sites": [["Ca", "2a", 0, 0, 0], ["Ag", "4d", 0, 0.5, 0.25], ["As", "4e", 0, 0, 0.3934]], "relaxed_in": "r²SCAN", "starting_structure": "a calculated one from the Alexandria database"}, "values": {"sites": {"Ca": {"Vzz_1e21_V_per_m2": 0.56, "asymmetry": 0.0, "isotope": "43Ca", "quadrupole_coupling_size_MHz": 0.553, "highest_NQR_line_MHz": 0.119}, "Ag": {"Vzz_1e21_V_per_m2": -1.47, "asymmetry": 0.0}, "As": {"Vzz_1e21_V_per_m2": 19.8, "asymmetry": 0.0, "Vzz_axis": "along c (towards a neighbouring As)", "isotope": "75As", "quadrupole_coupling_size_MHz": 149, "highest_NQR_line_MHz": 74.5}}}, "ground_state": {"method": "r²SCAN", "program": "dft", "energy_above_hull_meV_per_atom": 90, "magnetic_order": "none"}, "notes_on_the_results": {"notes": ["By Löwdin's projections, As's p orbital along the axis of Vzz holds 1.07 electrons, and the two across it 1.44 each on average. These counts move charge from anions to cations, so they compare only between sites with like neighbours, and to about 0.03 electron. In our tests such counts followed large changes of a gradient, but not always those of about 10%.", "At Ca and Ag, a coarser mesh of k-points may change the gradient by up to a quarter, or by 0.04 × 10²¹ V/m² where it is small."]}, "run_times": {"this_property": ["r²SCAN single point with electric field gradients, 2 runs (5 atoms): 19 s (4,000 k-points) and 28 s (1,944 k-points) on 4 vCPUs.", "r²SCAN single point (5 atoms, 864 k-points): 19 s on 4 vCPUs (Intel Xeon).", "Together these used 4.4 vCPU-minutes."]}}